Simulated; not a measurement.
{"formula": "NdIr2", "space_group": "Fd-3m", "property": "relaxed structure and ground state", "method": {"name": "r²SCAN+rVV10", "program": "our DFT code", "spin_orbit_shift_from": {"band gap": "r²SCAN+SOC in VASP", "formation energy": "r²SCAN+SOC in VASP"}, "in_general": "The crystal is relaxed with density functional theory in our DFT code, a plane-wave PAW code, using r²SCAN+rVV10, with spin. That is r²SCAN, a meta-GGA functional, with the nonlocal rVV10 term for dispersion forces. DFT starts from a learned potential's guess (PET-MAD or PET-OMat) where that lies near the starting structure, and from the starting structure too where the guess goes far. A few collinear magnetic orders are tried wherever a moment survives, and the relaxation keeps the starting symmetry unless such an order lowers it. All this is at 0 K, for perfectly ordered crystals, without zero-point energy, spin–orbit coupling or a Hubbard U.", "caveats": ["Holding 4f in the core leaves false steps in formation energy. Beyond La's own error against measurement, our sesquioxides in plain r²SCAN are bound too weakly by 0.4 eV for each Pr, 0.25 for Nd and 0.1 for Sm, and too strongly by up to 0.1 for Tb to Er and 0.2 for Tm.", "The steps are smaller in alloys. The energy above competing phases mostly cancels these steps. A frozen 4f shell overstates the lanthanides' contraction. In our r²SCAN tests against measured cells, insulators' volumes were typically 2% too large with Pr or Nd and 1 to 2% too small with Dy to Tm, against 0.5% too large with Y, La or Lu.", "Our PAW files hold the 4f electrons of Nd in the core, as those of a trivalent ion, so its 4f moments and levels are left out unless a method treats that shell by name."]}, "notes": ["Nd is calculated as trivalent, with its 4f electrons held in the core, so their moment and levels are left out. Its PAW file is pslibrary's, regenerated by Quantum ESPRESSO 7.5's atomic code with an added f projector that was set by agreement with VASP.", "Holding 4f in the core leaves false steps in formation energy. Beyond La's own error against measurement, our sesquioxides in plain r²SCAN are bound too weakly by 0.4 eV for each Pr, 0.25 for Nd and 0.1 for Sm, and too strongly by up to 0.1 for Tb to Er and 0.2 for Tm. Gd's and Lu's, with 4f in the valence, are 0.15 and 0.2 too weak on that scale. The steps are smaller in alloys. The energy above competing phases mostly cancels these steps. A frozen 4f shell overstates the lanthanides' contraction. In our r²SCAN tests against measured cells, insulators' volumes were typically 2% too large with Pr or Nd and 1 to 2% too small with Dy to Tm, against 0.5% too large with Y, La or Lu."], "values": {"volume_Å3_per_atom": 18.43, "density_g_per_cm3": 15.88, "formation_energy_eV_per_atom": -0.765, "band_gap_eV": 0.0, "formation_energy_with_spin_orbit_eV_per_atom": -0.784, "band_gap_with_spin_orbit_eV": 0.0, "magnetic_order_without_4f_moments": "none"}, "structure": {"origin_choice": 2, "cell": {"a": 7.62}, "sites": [["Nd", "8a", 0.125, 0.125, 0.125], ["Ir", "16d", 0.5, 0.5, 0.5]], "relaxed_in": "r²SCAN+rVV10", "starting_structure": "a measured one from the Crystallography Open Database", "before_relaxation": {"space_group": "Fd-3m", "origin_choice": 2, "cell": {"a": 7.605}, "sites": [["Nd", "8a", 0.125, 0.125, 0.125], ["Ir", "16d", 0.5, 0.5, 0.5]]}}, "measured": ["Measured at an unlisted temperature: a = 7.605 Å (Lawrence et al., Physical Review B 29, 568, 1984; COD 1538594). The relaxed volume is 0.6% larger."], "notes_on_the_results": {"notes": ["Relaxed NdIr₂: space group Fd-3m, 6 atoms in the primitive cell, 18.43 Å³ per atom, 15.88 g/cm³", "Neighbours: Nd has 12 Ir at 3.16 Å and 4 Nd at 3.30 Å. Ir has 6 Ir at 2.69 Å and 6 Nd at 3.16 Å [icosahedron].", "Formation energy: −0.765 eV per atom, from double hcp Nd (space group P6_3/mmc) and fcc Ir (space group Fm-3m).", "Magnetism: no moments. No lower state came from starting with parallel spins. Nd's 4f moment is left out, since its 4f electrons are held in the core.", "Band gap (r²SCAN+rVV10): none, so it is a metal. The density of states at the Fermi level, averaged over about 0.1 eV, is 0.40 per eV per atom.", "In VASP's r²SCAN it is a metal with spin–orbit coupling and without it. The coupling raises the density of states at the Fermi level by 0.13 per eV per atom, which would take the value in our DFT code's r²SCAN+rVV10 to 0.53.", "In VASP's r²SCAN the coupling lowers the formation energy by 0.019 eV per atom, which would take the value in our DFT code's r²SCAN+rVV10 to −0.784."]}, "run_times": {"this_calculation": ["Our DFT code, r²SCAN+rVV10 single point, 5 runs (6 atoms): from 4 s to 5 s (both of those: 7×7×7 k-mesh, spin-polarised, light settings) on 4 vCPUs (AMD EPYC), summing to 23 s.", "Our DFT code, r²SCAN+rVV10 relaxation (6 atoms, 7×7×7 k-mesh, 5 steps): 6 s on 4 vCPUs (AMD EPYC).", "Our DFT code, r²SCAN+rVV10 single point with band energies (6 atoms, 432 k-points, bands at 72 k-points): 5 s on 4 vCPUs (AMD EPYC)."]}}